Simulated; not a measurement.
{"formula": "ZrSn2Se4", "space_group": "Pbam", "property": "lattice thermal conductivity", "of": {"temperature_K": 300}, "method": {"name": "the phonons' Boltzmann equation with three-phonon, four-phonon and isotope scattering, and wave-like tunnelling between branches, on forces from r²SCAN+rVV10", "program": "The DFT code, phono3py 4.13 and FourPhonon 1.3, with our own scripts for the force constants", "known_error": "In our test of r²SCAN+rVV10 near 300 K on 14 crystals of layers or chains, and none of molecules, it was typically a factor of 1.4 from the measured value, and mostly too high."}, "notes": ["The crystal is taken as perfectly ordered, and any mixing of its elements on one kind of site, as in a solid solution, would usually lower the conductivity, and greatly if their masses differ widely.", "The conductivity is a mean over directions, for the perfect lattice as it is at 0 K, whether or not that survives to this temperature.", "The force constants were fitted to the forces in 100 randomly displaced supercells, with Born charges found by perturbation theory with r²SCAN.", "Across weak bonds the value is the least sure: in three layered crystals, other random supercells moved it by 11 to 24%, and the ratio of the best direction to the worst by up to 37%.", "The strongest bonds set the cubic forces' share, which says little of a loosely held atom.", "The carriers' medians are weighted by the heat that each mode carries, and that of the free path needn't be the product of the other two. These medians follow whichever modes still carry the heat, so more scattering can raise them.", "The carriers' speed along a direction is only its part that way, and the figures that name no direction are of the mean.", "Branches are counted from the lowest at each wavevector.", "The phonons' mesh has 595 wavevectors, and a listed mode's share of the heat is that of all its equivalent wavevectors together. The modes nearest Γ also stand for the longer waves that the mesh misses, so their shares, and those of the lowest frequencies, depend on the mesh.", "Tunnelling between branches is in the conductivity, and is left out of the shares of the heat and of the medians.", "An element's sites are numbered in the order in which the structure lists them.", "Wavevectors q are in the reciprocal axes of the conventional cell.", "The values leave out spin–orbit coupling."], "caution": "The crystal's structure or ground state is in some doubt; see the notes after the results.", "structure": {"cell": {"a": 7.953, "b": 12.875, "c": 3.896}, "sites": [["Zr", "2a", 0, 0, 0], ["Sn", "4h", 0.1628, 0.3479, 0.5], ["Se", "4g", 0.1099, 0.8011, 0], ["Se", "4h", 0.2237, 0.0505, 0.5]], "relaxed_in": "r²SCAN+rVV10", "starting_structure": "a calculated one from the Alexandria database"}, "values": {"conductivity_W_per_m_K": 1.2, "conductivity_by_axis_W_per_m_K": {"a": 0.39, "b": 0.52, "c": 2.8}, "isotopically_pure_conductivity_W_per_m_K": 1.3, "conductivity_in_100_nm_grains_W_per_m_K": 1.1, "conductivity_by_axis_within_one_100_nm_grain_W_per_m_K": {"a": 0.36, "b": 0.41, "c": 2.5}, "frequency_below_which_heat_is_carried_in_100_nm_grains_cm-1": {"50%": 48, "90%": 133}, "percent_of_heat_by_the_lowest_three_branches_in_100_nm_grains": 26, "lattice_thermal_diffusivity_mm2_per_s": 0.88, "isochoric_heat_capacity_MJ_per_m3_K": 1.4, "heat_carriers": {"median_free_path_nm": 7.0, "median_speed_km_per_s": 1.5, "median_lifetime_ps": 4.7, "percent_of_heat_capacity_that_carries_half_the_heat": 4.7}, "heat_carriers_along_the_best_direction": {"median_speed_km_per_s": 1.7, "median_lifetime_ps": 4.3, "percent_of_heat_capacity_that_carries_half_the_heat": 3.8}, "heat_carriers_along_the_worst_direction": {"median_speed_km_per_s": 0.65, "median_lifetime_ps": 5.9, "percent_of_heat_capacity_that_carries_half_the_heat": 1.1}, "frequency_below_which_heat_is_carried_cm-1": {"50%": 43, "90%": 132}, "percent_of_heat_by_frequency_cm-1": {"0 to 20": 17, "20 to 40": 30, "40 to 60": 17, "60 to 80": 10, "80 to 100": 8, "100 to 120": 7, "120 to 140": 4, "140 to 160": 1, "160 to 180": 2, "over 180": 4}, "percent_of_heat_by_branch": {"1": 10, "2": 10, "3": 9, "4": 11, "5": 4, "6": 3, "7 to 42": 53}, "modes_that_carry_the_most_heat": [{"branch": 4, "at": "q = (0, 1/5, 1/17)", "equivalent_wavevectors": 4, "frequency_cm-1": 23, "speed_km_per_s": 3.2, "lifetime_ps": 26, "percent_of_heat": 2.8}, {"branch": 4, "at": "q = (1/7, 0, 1/17)", "equivalent_wavevectors": 4, "frequency_cm-1": 21, "speed_km_per_s": 3.2, "lifetime_ps": 23, "percent_of_heat": 2.7}, {"branch": 4, "at": "q = (1/7, 1/5, 1/17)", "equivalent_wavevectors": 8, "frequency_cm-1": 25, "speed_km_per_s": 2.5, "lifetime_ps": 14, "percent_of_heat": 1.8}, {"branch": 3, "at": "q = (0, 1/5, 0)", "equivalent_wavevectors": 2, "frequency_cm-1": 11, "speed_km_per_s": 2.0, "lifetime_ps": 57, "percent_of_heat": 1.4}, {"branch": 1, "at": "q = (0, 1/5, 0)", "equivalent_wavevectors": 2, "frequency_cm-1": 9, "speed_km_per_s": 1.8, "lifetime_ps": 61, "percent_of_heat": 1.1}, {"branch": 2, "at": "q = (0, 0, 1/17)", "equivalent_wavevectors": 2, "frequency_cm-1": 9, "speed_km_per_s": 1.8, "lifetime_ps": 58, "percent_of_heat": 1.1}, {"branch": 7, "at": "q = (1/7, 1/5, 2/17)", "equivalent_wavevectors": 8, "frequency_cm-1": 40, "speed_km_per_s": 2.8, "lifetime_ps": 7.8, "percent_of_heat": 1.0}, {"branch": 2, "at": "q = (0, 1/5, 0)", "equivalent_wavevectors": 2, "frequency_cm-1": 10, "speed_km_per_s": 1.9, "lifetime_ps": 44, "percent_of_heat": 1.0}], "heat_capacity_weighted_anharmonic_linewidth_percent_of_frequency": 2.8, "cubic_forces_at_classical_thermal_displacements_percent_of_harmonic": 20, "four_phonon_percent_of_heat_carrying_phonons_scattering": 13, "tunnelling_percent_of_conductivity": 8}, "ground_state": {"method": "r²SCAN+rVV10", "program": "dft", "energy_above_hull_meV_per_atom": 38, "magnetic_order": "none"}, "notes_on_the_results": {"notes": ["The conductivity would be 22% higher without four-phonon scattering, and 10% lower in the relaxation-time approximation.", "Our own correction for the longest sound waves, which phono3py's mesh samples poorly, gives 6% of the conductivity.", "The grains' walls are taken to scatter every phonon. The conductivity in grains includes 0.10 W/(m K) of tunnelling, which was calculated again with the walls' scattering added to the modes' widths. The values by axis within one grain include tunnelling.", "Tunnelling isn't calculated again for the mean values without four-phonon scattering and with one isotope of each element, but is held at 0.10 W/(m K).", "By the fitted force constants, the lowest optical mode at Γ is 21 cm⁻¹, with 58% of its kinetic energy on Sn and 42% on Se (23% on Se1 and 19% on Se2); and the lowest mode of the waves that double the cell, at q = (1/2, 0, 0), is 13 cm⁻¹, with 52% of its kinetic energy on Sn and 41% on Se (22% on Se2 and 19% on Se1). Under 40 cm⁻¹ the fit can be off by tens of cm⁻¹, and can hide a weak instability. A mode can be low because its atoms are heavy, so these shares needn't show which atom is held most loosely.", "A separate calculation of its harmonic spectrum, by frozen waves, found no imaginary mode at its own wavevectors.", "The remaining notes are on the crystal's structure and ground state.", "At its size, the gap in r²SCAN+rVV10 is typically 20 to 40% too narrow, by our tests, and can be under half the real one."]}, "run_times": {"this_property": ["Drawing of randomly displaced supercells: 1 s on 4 vCPUs (AMD EPYC).", "r²SCAN+rVV10 single point, 104 runs: from 12 s (42 atoms, 2×2×2 k-mesh) to 2.0 min (70 atoms, 2×2×2 k-mesh) on 16 vCPUs, summing to 45 min.", "r²SCAN DFPT permittivity and Born charges with their ground state (14 atoms, 120 k-points, further k-points of its own for the field's response): 9 s on one H100 GPU.", "phono3py and FourPhonon, phonon Boltzmann transport with three-phonon scattering and randomly sampled four-phonon processes, after a fit of force constants to given forces (14 atoms, 595 three-phonon q-points): 4.2 min on 16 vCPUs (AMD EPYC).", "Together these used 13 vCPU-hours and 9 s of an H100."]}}